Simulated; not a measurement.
{"formula": "YMg2Ni9", "space_group": "R-3m", "property": "vacancy", "of": {"defect": "Y vacancy", "charge": 0}, "method": {"name": "r²SCAN supercell, relaxed in a fixed cell", "program": "dft", "known_error": "In 25 pure metals the vacancy's energy was 0.3 eV from the measured one on average and up to 1.1 eV off; no alloy or metallic compound was checked, and of magnetic compounds only two oxides, whose O vacancies were 0.3 and 0.9 eV too high."}, "notes": ["It is in a ferromagnetic supercell of 48 atoms that repeats every 9.6 Å.", "In the compound the chemical potential of Y is at most its element's, and wherever it is lower, the vacancy costs less by as much."], "caution": "The crystal's structure or ground state is in some doubt; see the notes after the results.", "structure": {"cell": {"a": 4.809, "c": 23.393}, "sites": [["Y", "3a", 0, 0, 0], ["Mg", "6c", 0, 0, 0.144], ["Ni", "3b", 0, 0, 0.5], ["Ni", "6c", 0, 0, 0.3337], ["Ni", "18h", 0.1654, 0.8346, 0.2492]], "relaxed_in": "r²SCAN", "starting_structure": "a calculated one from the Materials Cloud three-dimensional crystals database, as copied in the data set Massive Atomic Diversity"}, "values": {"formation_energy_with_its_atom_put_in_its_element_eV": 4.64, "the_same_with_no_atom_moved_eV": 4.98, "element_as": "hcp Y (space group P6_3/mmc, ferromagnetic in r²SCAN, unlike the real metal; the moments lower that metal by about 40 meV per Y atom)", "change_of_net_moment_muB": 2.4}, "ground_state": {"method": "r²SCAN", "program": "dft", "energy_above_hull_meV_per_atom": 0, "magnetic_order": "ferromagnetic"}, "notes_on_the_results": {"notes": ["Relaxing moves the nearest atoms: 18 Ni by between 0.20 Å inwards and 0.03 Å outwards.", "A learned potential (PET-OMat) gave DFT its first guess. It also pushed the atoms around this vacancy to look for other minima, and the lowest that it reached in that way led DFT to a higher form. Also relaxed: the same site from a pushed guess, 0.12 eV higher (its largest move is Ni's 2.98 Å and its shortest new contact is Ni–Ni at 2.60 Å).", "The remaining notes are on the crystal's structure and ground state.", "DFT often gives a metal weak moments that the real one lacks, so this one's may not be real."]}, "run_times": {"this_property": ["The learned potential PET-OMat, relaxations of a supercell with a vacancy (47 atoms, 1 defect position): 40 s on 16 vCPUs (Intel Xeon).", "r²SCAN relaxation in a fixed cell, 3 runs (3×3×3 k-mesh, spin-polarised, 4 steps): from 35 s (48 atoms) to 2.9 min (47 atoms) on 16 vCPUs (Intel Xeon), summing to 4.6 min.", "r²SCAN single point, 4 runs (spin-polarised): from 31 s (12 atoms, 864 k-points) to 7.4 min (47 atoms, 6×6×6 k-mesh) on 16 vCPUs (Intel Xeon), summing to 11 min.", "r²SCAN single point (12 atoms, 108 k-points, spin-polarised): 21 s on 4 vCPUs (Intel Xeon).", "Together these used 4.5 vCPU-hours.", "Its runs, timed or not, include those on the perfect crystal, but not any shared ones behind its element's energy."]}}